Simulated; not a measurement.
{"formula": "AgCu2AsS4", "space_group": "I-42m", "property": "doping limits", "method": {"name": "r²SCAN supercells of the charged native defects, at one k-point, corrected for their size, and set against HSE06's band edges", "program": "VASP 6.6.1, with our DFT code for the band edges and the permittivity, and pydefect 0.10.1 for the correction", "known_error": "Where two crystals' limits differed by 0.75 eV or more, the one with the lower value had reached the higher measured carrier density in 26 of 26 p-type pairs, mostly against three oxides, and 36 of 47 n-type ones, and in wide gaps the limits can be too hopeful by 0.7 eV or more."}, "notes": ["A limit is the Fermi level at which the first of these native defects costs nothing, and says nothing of whether a dopant dissolves or is shallow.", "The remaining notes are on the crystal's structure and ground state.", "r²SCAN puts Cu's and Ag's filled d levels too high, so such a compound's gap is typically 0.6 to 1.1 eV too narrow, and can close."], "values": {"host_band_gap_eV": 1.2, "p_type_limit_above_valence_band_eV": -0.72, "n_type_limit_below_conduction_band_eV": 0.59, "growth_for_these_limits": "the only one that competing phases leave", "are_only_lower_bounds": true}, "structure": {"cell": {"a": 5.53, "c": 10.172}, "sites": [["Ag", "2a", 0, 0, 0], ["Cu", "4d", 0, 0.5, 0.25], ["As", "2b", 0, 0, 0.5], ["S", "8i", 0.2265, 0.2265, 0.3661]], "relaxed_in": "r²SCAN", "starting_structure": "a calculated one from the Alexandria database"}, "ground_state": {"method": "r²SCAN", "program": "our DFT code", "energy_above_hull_meV_per_atom": 21, "magnetic_order": "none"}, "notes_on_the_results": {"notes": ["The limits are from vacancies of Ag, Cu, As and S; the vacancy of a whole AsS₄ ion; interstitial Ag, Cu, As and S; the antisites S on Ag, S on Cu, S on As, Ag on S, Cu on S, As on Ag, As on Cu, Cu on As and As on S. Net charges are in brackets, with any spin. With its electrons paired, each is taken at its usual charges, or, if it has none, at growing charges of both signs, up to one that is too great for it, and beyond 4 only as far as its ions' full charges lead. Unpaired electrons are tried where one of those states has a level for them. A listed state needn't be the defect's stable one anywhere in the gap, and at a high charge may include carriers that the host traps beside it. No molecular ion was calculated as an interstitial. The supercell has 48 atoms, and its images lie 10.1 Å apart. There, at one mean-value k-point, away from Γ, VASP relaxed 73 defect structures with PBEsol, and then, with r²SCAN, each defect's best at each charge that it held. A relaxation stops, often at its first step in the second functional, once it is predicted to gain under 4 meV more in the first or 8 meV in the second, and that gain is counted. One that runs out of steps may have up to 50 meV left. The size correction (after Kumagai and Oba) uses a static permittivity of 12.1 to 13.4 by axis, from our DFT code's perturbation theory with r²SCAN. That functional gives this crystal a direct gap of only 0.41 eV, so the permittivity is a rough one, from a coarse k-mesh that avoids the points of high symmetry.", "Aligned by the mean electrostatic potential, HSE06's valence-band top lies 0.59 eV below r²SCAN's, and its conduction-band bottom 0.19 eV above r²SCAN's, whose gap is 0.42 eV with the supercell's settings. The chemical potentials are bounded by the crystal's competing phases, calculated in our DFT code with r²SCAN at 0 K. Any lower form of its own formula is ignored. These energies put the crystal 21 meV per atom above its competing phases of other formulas, which is within the functional's error, so it is taken as level with them, which narrows the chemical potentials' range or fixes them.", "p-type limit: −0.72 eV, counted from the valence-band top into the gap, and so inside the band. Only with the Fermi level there would Ag on S (+) cost nothing. This is with chemical potentials, counted from the elements at 0 K, of −0.22 eV for Ag, −0.66 eV for Cu, −0.51 eV for As and −0.01 eV for S, in equilibrium with solid AgS₂ (structure by analogy), solid Ag₇AsS₆ from the Materials Project, solid Ag₃AsS₄ from the Materials Project and solid Cu₉As₄S₁₂ (structure by analogy). The limit depends on how stable solid AgS₂ really is, for which only a predicted structure was used.", "In that growth, with the Fermi level at the valence-band top, the formation energies, in the order in which the donors would pin it, are 0.72 eV for Ag on S (+), 1.59 eV for As on Cu (2+), 2.62 eV for interstitial As (3+), 0.99 eV for interstitial Cu (+), 1.01 eV for interstitial Ag (+), 3.07 eV for the AsS₄ vacancy (3+), 1.21 eV for S on As (+), 1.27 eV for S on Ag (+), 1.84 eV for Cu on S (+) and 2.49 eV for S on Cu (+). Ag on S (+) has 1 As at 2.68 Å, 2 Cu at 2.71 Å, 1 Ag at 2.91 Å and 2 S at 2.97 Å, where S had 1 As at 2.23 Å, 2 Cu at 2.29 Å and 1 Ag at 2.54 Å, and lies 0.7 Å off the site.", "n-type limit: 0.59 eV, counted from the conduction-band bottom into the gap. With the Fermi level there, the Cu vacancy (−) costs nothing. This is in the same growth. The limit depends on how stable solid AgS₂ and solid Cu₉As₄S₁₂ really are, for which only a predicted structure was used.", "In that growth, with the Fermi level at the conduction-band bottom, the formation energies, in the order in which the acceptors would pin it, are −0.59 eV for the Cu vacancy (−), −0.45 eV for the Ag vacancy (−), 0.27 eV for Cu on As (2−, spin 1), 0.58 eV for Cu on As (3−, spin 1/2), 1.15 eV for Cu on As (4−), 0.34 eV for Cu on As (−, spin 1/2), 1.21 eV for Ag on S (3−), 2.62 eV for the As vacancy (4−, spin 1/2), 2.11 eV for the As vacancy (3−, spin 1), 3.63 eV for the As vacancy (5−), 2.49 eV for Cu on S (3−), 1.80 eV for Cu on S (2−, spin 1/2), 1.88 eV for the As vacancy (2−, spin 3/2), 1.12 eV for Ag on S (−), 2.35 eV for interstitial S (2−), 1.31 eV for As on S (−), 1.86 eV for Cu on S (−), 1.98 eV for the As vacancy (−, spin 1) and 2.26 eV for interstitial S (−, spin 1/2). Where a defect costs more at a greater charge, by these energies it never takes that charge with the Fermi level in the gap. Around the Cu vacancy (−), its 4 nearest S (at first 2.29 Å away) move about 0.05 Å inwards.", "The S vacancy (2+), the S vacancy (+), interstitial As (5+), interstitial As (2+), interstitial As (4+), S on Ag (3+), S on Ag (2+), S on Cu (3+), S on Cu (2+), Ag on S (3+), Ag on S (2+), Cu on S (3+), Cu on S (2+), As on Ag (4+), As on Ag (2+), As on Ag (3+), As on Ag (+), As on Cu (4+), As on Cu (+) and As on Cu (3+) are left out, since each doesn't hold that charge here, and takes electrons from the valence band or from distant atoms. The S vacancy (2−) and the S vacancy (−) are left out, since each doesn't hold that charge here, and gives electrons to the conduction band or to distant atoms. Whether a defect holds a charge was tested only in PBEsol or r²SCAN, so a state that is left out might be held with the Fermi level between r²SCAN's band edge and HSE06's. The p-type limit lies beyond r²SCAN's own band edge, so such a state could pin the Fermi level sooner. Ag on Cu and Cu on Ag weren't calculated, being neutral at the ions' usual charges. But such an added ion may take another charge, so a limit may be too hopeful. A hole or an electron in a wide orbital that is made of a band's own states is taken to move with that band's edge from r²SCAN to HSE06. The formation energies above include that change, which is 1.18 eV for S on Cu (+), 0.37 eV for the As vacancy (5−) and 0.37 eV for Cu on S (3−). Far inside a band, a charge state that wasn't calculated can form first. So may one that the defect doesn't hold at the band's edge. Such a limit can therefore be too hopeful, by up to about 1 eV."]}, "run_times": {"this_property": ["Our DFT code, r²SCAN single point (8 atoms, 75 k-points): 4 s on 4 vCPUs (AMD EPYC 9R45).", "Our DFT code, HSE06 single point with band energies (8 atoms, 5×5×5 k-mesh, bands at 1 k-point): 59 s on 16 vCPUs (AMD EPYC).", "Our DFT code, r²SCAN single point with band energies (8 atoms, 147 k-points, bands at 4 k-points): 10 s on 4 vCPUs (AMD EPYC).", "Our DFT code, r²SCAN DFPT permittivity and Born charges with their ground state (8 atoms, 75 k-points): 13 min on 4 vCPUs (Intel Xeon Platinum 8488C).", "Our DFT code, r²SCAN DFPT Γ-point phonons with their ground state (8 atoms, 75 k-points): 22 min on 4 vCPUs (Intel Xeon 6975P-C).", "pydefect, finite-size charge corrections, 107 runs: 1 to 4 s each on 4 vCPUs, summing to 3.8 min.", "Its runs, timed or not, include those on the perfect crystal, and any on an element, but not those behind its hull of competing phases."]}}